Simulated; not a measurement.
{"material": "amorphous LaPO₄ on GaN", "family": "amorphous insulators on GaN and silicon carbide", "design": {"channel": "GaN", "host": "P", "guest": "La", "share": 0.5, "nitrogen": 0}, "what": "one cell of amorphous LaPO₄", "formula": "La17O68P17", "method": "Quenched from the melt with the learned potential PET-MAD, which also gave the vibrations, and relaxed with its cell in r²SCAN (our DFT code). The gap with vibrations is from one snapshot, so its difference from the gap at rest is noisy. A gap is at Γ. It passes over one filled level for every 20 anions, and up to as many empty ones that are spread over fewer than ten atoms. The optical permittivity is from r²SCAN in VASP.", "check_against_measurements": {"summary": "Barriers for holes were compared with 18 photoemission values from three groups, mostly of simple oxides on GaN. A change of insulator within one group's values was 0.63 eV off, against 1.03 eV for predicting no change, but among the metal oxides alone it was hardly better than predicting no change. Barriers for electrons failed the same check (1.6 eV off, no better than no change), and oxynitrides, the interface's own dipole and the other properties are unchecked.", "properties": {"barrier for holes": {"bar": "missed, with an error in a change of 0.63 eV, where 0.5 was allowed and predicting no change gives 1.03", "least_change_taken_as_resolved": "0.65 eV"}}, "failed": {"barrier for electrons": "an error in a change of 1.63 eV, against a bar of 0.50 and 1.60 for predicting no change"}}, "known_limit": "Against 12 measured cases on GaN and SiC, ten of this method's conduction edges were within about 0.8 eV, as often high as low. MgO's was about 3 eV too low, and that of an oxide of Al and Ti 1.5 eV too high. So a change in the barrier for electrons between insulators was no better than predicting none.", "caveats": ["By our own rule, a cell is partly crystallised if its cations' strongest Bragg peak is over half a perfect crystal's. Glassy ones have 0.15 to 0.4 of it, and some lie between.", "The hybrid's gaps of these glasses can miss those of real films by about 2 eV either way. Silica's is 9.9 eV against a measured 8.9 (Afanas'ev and Stesmans, 2000), and MgO's barriers on GaN are 2.3 eV for holes and 0.1 for electrons, against a measured 1.2 and 2.8 (Supardan and colleagues, 2019)."], "quench_ps": 13.8, "partly_crystallised": false, "density_g_cm3": 4.116, "optical_permittivity_zz": 2.894, "gap_ev": {"r2scan": 4.622, "hse06": 6.296, "dielectric_dependent_pbe0": 7.93, "dielectric_dependent_pbe0_with_vibrations": 7.427}, "cations": {"La": {"anions_around": 7.412, "median_bond_angstrom": 2.534}, "P": {"anions_around": 4.0, "median_bond_angstrom": 1.536}}, "largest_force_left_ev_angstrom": 0.024, "structure_from_learned_potential": {"lattice_angstrom": [[11.69, 0.0, 0.0], [0.0, 11.69, 0.0], [0.0, 0.0, 11.69]], "sites_fractional": [["La", 0.6885, 0.1867, 0.9552], ["O", 0.217, 0.245, 0.2175], ["P", 0.9661, 0.802, 0.0451], ["O", 0.5337, 0.6429, 0.3796], ["P", 0.2073, 0.6962, 0.5067], ["O", 0.9489, 0.7319, 0.3798], ["O", 0.5911, 0.3767, 0.9867], ["P", 0.3482, 0.7417, 0.7093], ["O", 0.629, 0.8201, 0.7133], ["O", 0.7426, 0.6693, 0.4022], ["O", 0.8696, 0.9116, 0.778], ["La", 0.432, 0.5145, 0.8999], ["O", 0.1817, 0.088, 0.5172], ["O", 0.5525, 0.8664, 0.4469], ["O", 0.6323, 0.7539, 0.2323], ["P", 0.9165, 0.1326, 0.1953], ["P", 0.5196, 0.9366, 0.0194], ["P", 0.5048, 0.271, 0.7054], ["La", 0.3347, 0.1995, 0.4463], ["La", 0.5372, 0.9922, 0.7039], ["O", 0.2722, 0.4045, 0.9081], ["O", 0.8733, 0.4466, 0.6783], ["O", 0.1131, 0.7599, 0.5683], ["O", 0.2547, 0.7794, 0.4158], ["O", 0.4335, 0.9031, 0.1136], ["O", 0.7454, 0.4192, 0.8497], ["O", 0.0561, 0.0374, 0.6839], ["O", 0.1627, 0.573, 0.124], ["O", 0.1651, 0.2775, 0.7633], ["La", 0.8048, 0.0945, 0.4566], ["O", 0.1311, 0.9562, 0.874], ["P", 0.6146, 0.3489, 0.4952], ["P", 0.8398, 0.7663, 0.441], ["La", 0.2505, 0.878, 0.9945], ["O", 0.4304, 0.0152, 0.3618], ["O", 0.1233, 0.4879, 0.7745], ["O", 0.2102, 0.3389, 0.4607], ["La", 0.1494, 0.4409, 0.2994], ["La", 0.7318, 0.7646, 0.862], ["O", 0.5582, 0.1948, 0.7995], ["La", 0.0526, 0.8327, 0.7437], ["O", 0.6381, 0.4747, 0.5104], ["O", 0.2504, 0.7578, 0.7929], ["La", 0.0644, 0.3897, 0.5865], ["O", 0.6406, 0.5806, 0.9564], ["O", 0.4419, 0.6612, 0.7539], ["O", 0.7869, 0.4423, 0.0557], ["O", 0.9875, 0.1901, 0.5492], ["P", 0.8047, 0.0247, 0.7749], ["P", 0.5508, 0.9937, 0.4097], ["O", 0.1756, 0.5822, 0.4586], ["O", 0.9169, 0.0141, 0.2519], ["O", 0.8331, 0.7548, 0.5687], ["O", 0.9869, 0.4399, 0.4203], ["O", 0.2408, 0.7686, 0.1766], ["P", 0.6906, 0.4616, 0.9723], ["O", 0.3523, 0.5948, 0.2225], ["O", 0.3277, 0.662, 0.0154], ["O", 0.8646, 0.1249, 0.8372], ["P", 0.1596, 0.3838, 0.8439], ["La", 0.8371, 0.4232, 0.3091], ["O", 0.1811, 0.037, 0.2503], ["O", 0.6116, 0.8422, 0.011], ["O", 0.6944, 0.0057, 0.8478], ["O", 0.8259, 0.1315, 0.1013], ["O", 0.0295, 0.7479, 0.942], ["O", 0.0669, 0.3504, 0.9343], ["O", 0.7964, 0.8795, 0.392], ["P", 0.6428, 0.647, 0.3075], ["O", 0.8746, 0.5912, 0.845], ["La", 0.9884, 0.5264, 0.021], ["La", 0.4193, 0.7957, 0.2946], ["O", 0.587, 0.0447, 0.058], ["La", 0.6032, 0.678, 0.5801], ["O", 0.892, 0.2181, 0.289], ["La", 0.0801, 0.8764, 0.3223], ["O", 0.503, 0.3184, 0.4371], ["O", 0.216, 0.1015, 0.0471], ["O", 0.582, 0.0685, 0.5128], ["P", 0.1737, 0.1352, 0.1656], ["O", 0.9136, 0.7052, 0.1167], ["O", 0.8636, 0.8775, 0.0074], ["P", 0.2714, 0.6446, 0.1339], ["O", 0.4654, 0.386, 0.7483], ["O", 0.6116, 0.2924, 0.6226], ["O", 0.9944, 0.9899, 0.4825], ["O", 0.035, 0.1554, 0.1333], ["O", 0.3933, 0.8534, 0.6629], ["O", 0.7667, 0.0558, 0.6547], ["O", 0.4173, 0.197, 0.6438], ["La", 0.0708, 0.1351, 0.8781], ["O", 0.6757, 0.5409, 0.2461], ["O", 0.7185, 0.2881, 0.4399], ["La", 0.7419, 0.9143, 0.1751], ["O", 0.3072, 0.67, 0.5979], ["O", 0.4512, 0.9514, 0.9086], ["O", 0.7074, 0.5869, 0.7231], ["P", 0.059, 0.0788, 0.5586], ["O", 0.9866, 0.4343, 0.1868], ["O", 0.0522, 0.8749, 0.1125], ["P", 0.807, 0.5123, 0.7641], ["O", 0.6421, 0.023, 0.3176]]}, "structure_after_r2scan": {"lattice_angstrom": [[11.707, 0.064, 0.099], [0.064, 11.474, -0.144], [0.099, -0.144, 11.944]], "sites_fractional": [["La", 0.6883, 0.1905, 0.9598], ["O", 0.2115, 0.246, 0.2209], ["P", 0.9714, 0.818, 0.0459], ["O", 0.5309, 0.6404, 0.378], ["P", 0.2049, 0.6947, 0.5054], ["O", 0.9585, 0.6975, 0.3882], ["O", 0.5873, 0.3822, 0.9851], ["P", 0.3518, 0.7428, 0.7001], ["O", 0.6282, 0.8238, 0.7089], ["O", 0.7482, 0.65, 0.3706], ["O", 0.8722, 0.9057, 0.778], ["La", 0.4248, 0.529, 0.8924], ["O", 0.1886, 0.0817, 0.5241], ["O", 0.5606, 0.8575, 0.4429], ["O", 0.623, 0.7421, 0.2229], ["P", 0.9113, 0.1386, 0.1961], ["P", 0.5192, 0.941, 0.0269], ["P", 0.5094, 0.2767, 0.7089], ["La", 0.3372, 0.1979, 0.4563], ["La", 0.536, 0.9978, 0.7115], ["O", 0.2683, 0.4148, 0.904], ["O", 0.8782, 0.4401, 0.6863], ["O", 0.1117, 0.745, 0.5812], ["O", 0.2346, 0.781, 0.4126], ["O", 0.4346, 0.907, 0.1213], ["O", 0.7376, 0.4215, 0.8456], ["O", 0.056, 0.0233, 0.6794], ["O", 0.1654, 0.5675, 0.1328], ["O", 0.1638, 0.2786, 0.7666], ["La", 0.8147, 0.0878, 0.4622], ["O", 0.1451, 0.9564, 0.8674], ["P", 0.6197, 0.3443, 0.5006], ["P", 0.8417, 0.7438, 0.4217], ["La", 0.2544, 0.889, 0.0011], ["O", 0.4405, 0.0146, 0.3726], ["O", 0.123, 0.4929, 0.7692], ["O", 0.2074, 0.3331, 0.4604], ["La", 0.1377, 0.4364, 0.3055], ["La", 0.7251, 0.7674, 0.8567], ["O", 0.5632, 0.204, 0.8017], ["La", 0.0608, 0.822, 0.7533], ["O", 0.6528, 0.4715, 0.5036], ["O", 0.2551, 0.7411, 0.7858], ["La", 0.0642, 0.3863, 0.5898], ["O", 0.6318, 0.5893, 0.95], ["O", 0.4497, 0.6618, 0.7353], ["O", 0.7824, 0.4557, 0.0448], ["O", 0.9918, 0.1817, 0.5532], ["P", 0.8097, 0.0237, 0.7761], ["P", 0.5607, 0.9886, 0.4167], ["O", 0.1838, 0.5742, 0.4607], ["O", 0.9093, 0.0155, 0.244], ["O", 0.8087, 0.7477, 0.544], ["O", 0.9825, 0.4299, 0.4285], ["O", 0.2257, 0.7753, 0.1768], ["P", 0.6839, 0.4689, 0.9666], ["O", 0.3583, 0.612, 0.2139], ["O", 0.3147, 0.6691, 0.0144], ["O", 0.8701, 0.123, 0.8419], ["P", 0.157, 0.392, 0.842], ["La", 0.8267, 0.4267, 0.3266], ["O", 0.1729, 0.0328, 0.2452], ["O", 0.6096, 0.843, 0.0118], ["O", 0.6972, 0.0079, 0.8474], ["O", 0.8229, 0.1459, 0.1044], ["O", 0.0298, 0.7414, 0.9534], ["O", 0.0634, 0.3631, 0.932], ["O", 0.8214, 0.859, 0.3626], ["P", 0.6316, 0.6341, 0.2952], ["O", 0.8723, 0.5915, 0.8507], ["La", 0.9822, 0.5313, 0.0341], ["La", 0.4108, 0.7998, 0.3018], ["O", 0.5878, 0.0497, 0.0646], ["La", 0.6122, 0.6773, 0.5722], ["O", 0.8903, 0.2209, 0.295], ["La", 0.0572, 0.8649, 0.3004], ["O", 0.5064, 0.3174, 0.4489], ["O", 0.2128, 0.1059, 0.0492], ["O", 0.5921, 0.0592, 0.5216], ["P", 0.1674, 0.1354, 0.1676], ["O", 0.9397, 0.7438, 0.1486], ["O", 0.8567, 0.8693, 0.0061], ["P", 0.2663, 0.6504, 0.1342], ["O", 0.4642, 0.3943, 0.7475], ["O", 0.6166, 0.2994, 0.6276], ["O", 0.0033, 0.9818, 0.4758], ["O", 0.0309, 0.162, 0.1371], ["O", 0.3883, 0.8645, 0.6714], ["O", 0.777, 0.057, 0.6589], ["O", 0.425, 0.1978, 0.6488], ["La", 0.075, 0.1356, 0.8777], ["O", 0.6542, 0.5198, 0.2377], ["O", 0.7205, 0.2751, 0.4456], ["La", 0.738, 0.9058, 0.1748], ["O", 0.3181, 0.6825, 0.5814], ["O", 0.4506, 0.9582, 0.9201], ["O", 0.7154, 0.5904, 0.7196], ["P", 0.0645, 0.0677, 0.5589], ["O", 0.9709, 0.4489, 0.1977], ["O", 0.0538, 0.9119, 0.0854], ["P", 0.8083, 0.5118, 0.7674], ["O", 0.6527, 0.0181, 0.3273]]}, "run_times": ["r²SCAN and HSE06 on the channel's crystal in our DFT code (4 atoms): 11 s on 16 vCPUs (Intel Xeon).", "melt, quench and vibrations of the glass with PET-MAD, 6 runs (102 atoms): 2,076 to 2,611 s each on 4 vCPUs (AMD EPYC).", "r²SCAN relaxation of the glass in our DFT code, 6 runs (102 atoms): 250 to 768 s each on 16 vCPUs (AMD EPYC, Intel Xeon).", "levels of the glass in our DFT code, once with HSE06 and twice with dielectric-dependent PBE0, 6 runs (102 atoms): 249 to 305 s each on 16 vCPUs (AMD EPYC).", "melt and quench of the insulator on the channel with PET-MAD, 10 runs (285 atoms): 824 to 2,531 s each on 16 vCPUs (AMD EPYC, Intel Xeon).", "r²SCAN relaxation of the stack in our DFT code, 10 runs (375 atoms): 431 to 1,050 s each on 16 vCPUs (AMD EPYC, Intel Xeon)."]}